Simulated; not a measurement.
{"formula": "KNaPdH4", "space_group": "I-4m2", "property": "refractive index and optical absorption", "method": {"name": "r²SCAN by independent particles, moved to HSE06's gap, without excitons, local fields, phonons or spin–orbit coupling", "program": "dft", "known_error": "In our tests on 54 crystals with direct gaps over 1.2 eV, it missed the refractive index measured below the gap by 3% on average, while Abbe numbers were about a quarter too high, and absorption near the edge was often only half the measured."}, "notes": ["The onsets share the error of HSE06's gap. In our tests on nine compounds of Pd, Pt or Ir without moments, none an oxide, fluoride or chloride, HSE06 missed the measured gap by 0.3 eV on average, either way.", "Coordinates of k are in the reciprocal axes of the conventional cell.", "The remaining notes are on the crystal's structure and ground state.", "The gap in r²SCAN is typically 20 to 30% too narrow, by our tests."], "values": {"refractive_index_at_long_wavelengths": 1.77, "electronic_permittivity": 3.15, "refractive_index_at_589_nm": 1.84, "refractive_index_at_589_nm_by_polarisation": {"across c": 1.85, "along c": 1.83}, "birefringence_at_long_wavelengths": 0.044, "birefringence_at_589_nm": 0.024, "abbe_number": 15, "onset_of_direct_absorption_at_1_per_μm_eV": 3.54, "onset_above_band_gap_eV": 0.01, "onset_of_direct_absorption_at_10_per_μm_eV": 4.2, "direct_absorption_at_589_nm_per_μm": 0, "efficiency_of_an_ideal_solar_cell_0.5_μm_thick_by_direct_absorption_percent": 1.1}, "structure": {"cell": {"a": 5.591, "c": 7.182}, "sites": [["K", "2a", 0, 0, 0], ["Na", "2b", 0, 0, 0.5], ["Pd", "2c", 0, 0.5, 0.25], ["H", "8h", 0.2079, 0.7079, 0.25]], "relaxed_in": "r²SCAN", "starting_structure": "a calculated one from the Open Quantum Materials Database"}, "ground_state": {"method": "r²SCAN", "program": "dft", "energy_above_hull_meV_per_atom": 29, "magnetic_order": "none"}, "notes_on_the_results": {"notes": ["Every transition is moved up by 0.82 eV, which makes the least direct gap 3.53 eV, as in HSE06. That is also its band gap.", "The transition across r²SCAN's least direct gap, at the zone-boundary point k = (0, 0, 1), is allowed: its Kane energy 2|p|²/m is 1.40 eV, as a mean over polarisations (0.00 across c and 4.2 along c).", "Some polarisation reaches 1 per μm at 3.53 eV, and at 4.26 eV all of them do, a spread of 0.73 eV. By axis, it is first reached at 4.26 eV across c and 3.53 eV along c.", "Up to 11 eV, the mean ε₂, smoothed by 0.1 eV, has peaks of 4.1 at 5.5 eV, 4.4 at 6.1 eV, 2.7 at 8.9 eV and 2.3 at 10.3 eV."]}, "run_times": {"this_property": ["HSE06 single point with band energies (7 atoms, 5×5×5 k-mesh, bands at 4 k-points): 19 s on 16 vCPUs (Intel Xeon).", "r²SCAN single point with independent-particle optics (7 atoms, 144 k-points, 72-point k-mesh for the optics, 49 bands, k·p interpolation between the k-points): 29 s on 4 vCPUs (Intel Xeon).", "r²SCAN single point with independent-particle optics (7 atoms, 144 k-points, 1 k-point for the optics, 18 empty bands): 9 s on 4 vCPUs (Intel Xeon).", "Together these used 7.6 vCPU-minutes."]}}